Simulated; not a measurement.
{"material": "amorphous SiO₂/largely crystalline HfO₂ with an oxide layer of Hg, at 10.9×10¹⁴ cations/cm²", "family": "thinner and thicker dipole layers between amorphous silica and largely crystalline hafnia", "design": {"dopant": "Hg", "codopant": null, "share": 50, "cations": 12}, "added_cations_1e14_per_cm2": {"Hg": 10.88}, "method": "Learned potentials made this structure. NEP89 quenched the two films, and PET-MAD relaxed them, and then, with every mass set to 25 u, melted the middle of the stack at 5000 K, held it at 3200 K for 4.5 ps, cooled it to 1400 K in 9 ps and then to 100 K, and relaxed it. r²SCAN at 500 eV (PAW, Γ point, dipole correction) then relaxed it for up to 12 steps, towards 0.12 eV/Å. Atoms tagged 0 stayed where the potentials put them, and those tagged 2 moved as one body. The undoped stacks' and crystalline oxides' values were calculated beforehand in the DFT code, with the same PAW files. A threshold shift is the vacuum step of a blank, which is the same stack with a layer of HfO₂, less this stack's. The blank's layer has as many cations as this one. What HSE06 adds to the blank is taken from a blank with eight. No cell was tested for whether bonds still join the silica to the hafnia.", "check_against_measurements": "At this dose the method failed its check. With La, Al and Y, mean shifts from the blank were 0.37 V off, where predicting no shift gives 0.29, though the three came out in the measured order. From the stack with no layer, which wasn't the check's zero, they were 0.20 V off. The measured values were interpolated or scaled from other doses, and the other elements and quantities are unchecked at this one. No measured shift was compared for Hg.", "limits": "There is no silicon channel, gate metal or fixed charge, and the layer was put at the interface by hand. The potentials have no explicit long-range electrostatics. PET-MAD's energies favour large dipoles more than r²SCAN's do, so it probably exaggerates differences between layers. The slab's free faces can set its gap. The melt's height is fixed by an assumed volume for each oxide, which the added thickness mostly repeats.", "note": "This is one small glass. Its step scatters from glass to glass by 0.6 to 1.2 V, depending on the layer, so only the mean of many is a prediction. A state's shares are as the DFT code divides it among the atoms, and another division would give other shares.", "zero_of_the_shifts": "The blank only adds HfO₂ to HfO₂, which should shift nothing, yet its vacuum step lies 0.41 ± 0.05 V from that of the stack with no layer, for an unknown cause. So the zero of these shifts is unsure by about that much, and those from the blank were mostly more negative than the measured ones.", "r2SCAN": {"vacuum_step_hafnia_less_silica_eV": -0.75, "slab_gap_eV": 1.278, "highest_filled_state_shares": {"Si": 0.0, "O": 0.93, "Hf": 0.03, "Hg": 0.04}, "lowest_empty_state_shares": {"Si": 0.01, "O": 0.52, "Hf": 0.02, "Hg": 0.45}, "threshold_shift_V": -1.102, "largest_force_left_eV_per_angstrom": 0.636, "dopants": {"Hg": {"effective_coordination_number": 2.28, "oxygen_bond_angstrom": 2.097, "share_of_its_oxygens_on_Si": 0.26, "share_of_its_oxygens_on_Hf": 0.53}}, "Si_O_Si_bridges": 45, "oxygens_on_one_Si": 6, "O_O_bonds": 1}, "structure_from_the_learned_potentials": {"cell_angstrom": [10.5, 10.5, 30.0], "elements": "Si O O O O O O Si O Si O O Si O Si Si O O O O O O O Si O Si Si Si O Si O O Si O Si O O O Si Si O O O O O O Si Si O O O O O O Si Si O O O O O Si Si O O O O Si O Si O Si Hf O O Hf O O Hf Hf Hf O O Hf O O Hf O O O O O O Hf Hf O O Hf O O O O O O O O Hf O O Hf O O Hf Hf O O Hf O O O O O O Hf O Hf O O O Hf O O O Hf Hf Hf Hf O O O O O Hf Hf O Hg O Hg Hg Hg O O O O Hg O O O Hg Hg Hg O Hg O O Hg Hg Hg", "tags": "111010101010111010011001010101100011111010010110000111001101001101000001211112221112221121212212111211121112221221221211222121111212212121212222111111111111111111111111", "positions_angstrom": [[7.454, 4.304, 11.778], [4.045, 6.782, 12.284], [1.718, 4.954, 16.228], [4.388, 4.452, 5.952], [6.307, 5.426, 11.975], [7.135, 4.186, 5.885], [2.226, 4.436, 10.405], [8.097, 5.47, 6.261], [0.366, 5.448, 13.612], [2.338, 1.19, 5.697], [6.446, 1.548, 9.642], [5.652, 2.505, 7.33], [5.526, 7.238, 9.455], [7.077, 6.748, 9.586], [9.372, 5.925, 13.276], [0.326, 8.301, 8.322], [8.001, 8.526, 11.493], [5.387, 7.601, 7.93], [7.51, 8.94, 6.863], [6.892, 0.293, 11.776], [4.371, 3.967, 11.598], [2.685, 3.723, 7.665], [7.8, 0.941, 7.454], [0.074, 1.735, 10.504], [9.202, 10.196, 5.308], [7.476, 1.483, 10.894], [0.176, 9.542, 5.639], [4.76, 5.528, 11.5], [9.549, 5.746, 5.56], [3.068, 3.19, 10.976], [9.444, 6.442, 11.598], [5.148, 8.707, 5.668], [6.307, 1.23, 8.102], [0.181, 9.492, 7.254], [1.493, 9.378, 10.869], [2.755, 8.556, 15.531], [9.576, 8.067, 9.369], [4.613, 6.0, 9.957], [7.357, 5.274, 8.969], [5.132, 10.328, 5.924], [8.471, 4.596, 13.002], [1.743, 5.409, 5.724], [5.978, 4.854, 8.166], [10.482, 2.847, 11.656], [0.517, 6.892, 7.532], [3.324, 2.198, 9.664], [4.339, 8.342, 11.836], [0.481, 6.482, 5.958], [0.49, 7.967, 5.172], [2.345, 2.781, 5.239], [3.814, 0.568, 5.379], [5.069, 8.473, 10.376], [1.553, 8.706, 9.36], [7.15, 2.732, 11.885], [2.765, 4.144, 6.094], [6.256, 7.944, 6.6], [7.942, 4.397, 10.201], [2.618, 2.323, 12.278], [8.501, 5.274, 7.836], [1.012, 0.414, 10.808], [6.557, 0.323, 5.262], [7.849, 10.387, 6.192], [7.103, 9.402, 12.526], [0.263, 8.624, 11.651], [1.267, 0.123, 5.067], [0.765, 2.36, 9.147], [5.297, 0.058, 7.55], [2.272, 2.344, 8.41], [1.971, 1.234, 7.28], [5.749, 4.013, 6.776], [7.004, 6.656, 5.981], [9.415, 8.0, 10.987], [9.953, 2.082, 24.498], [7.52, 2.199, 19.225], [7.25, 3.881, 21.279], [0.582, 5.399, 20.812], [7.173, 0.261, 21.31], [3.555, 3.831, 24.924], [2.113, 7.33, 23.402], [4.704, 5.579, 24.49], [0.713, 2.174, 20.667], [3.958, 10.338, 17.687], [1.463, 7.323, 21.208], [9.951, 5.581, 24.506], [5.953, 5.58, 22.906], [5.995, 0.329, 24.872], [8.547, 3.958, 19.437], [4.124, 6.235, 20.596], [8.804, 7.332, 24.933], [4.18, 8.644, 15.348], [8.807, 0.338, 24.932], [1.909, 0.328, 21.283], [8.804, 3.83, 24.928], [4.702, 9.077, 24.496], [0.49, 9.232, 20.811], [0.703, 9.075, 22.921], [0.05, 8.645, 15.778], [5.857, 5.439, 20.789], [8.312, 7.395, 17.17], [0.746, 3.833, 24.871], [9.344, 8.523, 19.98], [7.003, 5.471, 19.126], [8.872, 0.096, 16.582], [3.231, 9.078, 23.108], [6.912, 7.344, 21.148], [4.032, 8.854, 20.283], [8.063, 7.269, 19.088], [8.482, 2.083, 23.109], [0.747, 0.331, 24.871], [7.368, 7.332, 23.399], [10.0, 0.54, 20.488], [3.555, 7.329, 24.923], [9.954, 9.081, 24.508], [2.905, 7.3, 19.481], [8.482, 9.084, 23.122], [3.227, 5.58, 23.107], [5.003, 8.752, 17.261], [0.71, 2.08, 22.915], [1.884, 3.839, 21.291], [1.706, 9.099, 19.206], [0.701, 5.584, 22.919], [3.234, 2.078, 23.114], [5.996, 3.836, 24.871], [3.137, 0.146, 19.476], [3.556, 0.328, 24.927], [5.923, 9.23, 20.769], [9.497, 5.843, 19.632], [1.531, 1.952, 15.284], [8.383, 4.007, 17.154], [7.369, 0.333, 23.404], [9.846, 3.712, 21.04], [8.48, 5.583, 23.118], [5.995, 7.326, 24.867], [6.249, 2.064, 20.728], [7.366, 3.833, 23.399], [8.555, 8.605, 15.562], [4.702, 2.08, 24.503], [10.324, 2.972, 18.818], [5.956, 2.086, 22.92], [4.008, 7.152, 17.852], [0.745, 7.332, 24.88], [5.956, 9.076, 22.914], [2.117, 3.829, 23.398], [2.118, 0.329, 23.4], [4.887, 0.679, 20.29], [0.837, 2.722, 17.068], [6.582, 9.214, 16.127], [1.888, 10.404, 15.419], [0.867, 3.309, 13.681], [8.428, 2.057, 16.599], [8.71, 6.989, 14.247], [5.012, 3.606, 20.146], [7.898, 9.621, 13.885], [5.438, 5.497, 14.935], [3.213, 4.032, 19.174], [2.179, 1.894, 19.192], [5.545, 8.896, 12.795], [1.748, 5.608, 19.152], [3.612, 5.254, 15.65], [0.857, 6.804, 16.017], [6.876, 4.842, 16.092], [8.99, 1.253, 10.343], [0.447, 5.132, 10.875], [6.498, 8.739, 18.893], [2.91, 9.156, 11.692], [4.172, 1.686, 13.538], [8.956, 0.082, 18.703], [5.71, 0.276, 14.986]]}, "structure_after_r2SCAN": {"cell_angstrom": [10.5, 10.5, 30.0], "elements": "Si O O O O O O Si O Si O O Si O Si Si O O O O O O O Si O Si Si Si O Si O O Si O Si O O O Si Si O O O O O O Si Si O O O O O O Si Si O O O O O Si Si O O O O Si O Si O Si Hf O O Hf O O Hf Hf Hf O O Hf O O Hf O O O O O O Hf Hf O O Hf O O O O O O O O Hf O O Hf O O Hf Hf O O Hf O O O O O O Hf O Hf O O O Hf O O O Hf Hf Hf Hf O O O O O Hf Hf O Hg O Hg Hg Hg O O O O Hg O O O Hg Hg Hg O Hg O O Hg Hg Hg", "tags": "111010101010111010011001010101100011111010010110000111001101001101000001211112221112221121212212111211121112221221221211222121111212212121212222111111111111111111111111", "positions_angstrom": [[7.408, 4.224, 11.741], [4.01, 6.712, 12.259], [1.358, 4.366, 15.92], [4.388, 4.452, 5.952], [6.289, 5.367, 12.003], [7.135, 4.186, 5.885], [2.244, 4.367, 10.393], [8.097, 5.47, 6.261], [0.346, 5.446, 13.468], [2.338, 1.19, 5.697], [6.436, 1.442, 9.658], [5.652, 2.505, 7.33], [5.508, 7.202, 9.451], [7.068, 6.731, 9.592], [9.33, 5.831, 13.154], [0.326, 8.301, 8.322], [7.981, 8.47, 11.515], [5.387, 7.601, 7.93], [7.51, 8.94, 6.863], [6.944, 0.235, 11.852], [4.364, 3.914, 11.617], [2.685, 3.723, 7.665], [7.8, 0.941, 7.454], [0.075, 1.718, 10.515], [9.202, 10.196, 5.308], [7.458, 1.411, 10.918], [0.176, 9.542, 5.639], [4.747, 5.469, 11.489], [9.549, 5.746, 5.56], [3.075, 3.122, 10.992], [9.416, 6.385, 11.489], [5.148, 8.707, 5.668], [6.307, 1.23, 8.102], [0.181, 9.492, 7.254], [1.465, 9.344, 10.876], [2.325, 8.127, 15.173], [9.552, 8.093, 9.343], [4.627, 5.938, 9.944], [7.352, 5.264, 8.964], [5.132, 10.328, 5.924], [8.5, 4.463, 12.892], [1.743, 5.409, 5.724], [5.978, 4.854, 8.166], [10.542, 2.841, 11.656], [0.517, 6.892, 7.532], [3.33, 2.16, 9.654], [4.289, 8.279, 11.838], [0.481, 6.482, 5.958], [0.49, 7.967, 5.172], [2.345, 2.781, 5.239], [3.814, 0.568, 5.379], [5.011, 8.416, 10.374], [1.548, 8.681, 9.364], [7.058, 2.668, 11.864], [2.765, 4.144, 6.094], [6.256, 7.944, 6.6], [7.877, 4.333, 10.169], [2.608, 2.261, 12.287], [8.501, 5.274, 7.836], [0.991, 0.379, 10.819], [6.557, 0.323, 5.262], [7.849, 10.387, 6.192], [7.082, 9.319, 12.574], [0.229, 8.578, 11.635], [1.267, 0.123, 5.067], [0.765, 2.332, 9.15], [5.297, 0.058, 7.55], [2.272, 2.344, 8.41], [1.971, 1.234, 7.28], [5.749, 4.013, 6.776], [7.004, 6.656, 5.981], [9.382, 7.968, 10.958], [9.423, 1.355, 24.393], [7.019, 1.526, 19.086], [6.751, 3.158, 21.168], [0.072, 4.684, 20.707], [6.642, -0.47, 21.2], [3.025, 3.103, 24.82], [1.582, 6.602, 23.298], [4.173, 4.852, 24.386], [0.248, 1.457, 20.571], [3.503, 9.528, 17.558], [0.946, 6.602, 21.102], [9.421, 4.854, 24.401], [5.423, 4.853, 22.801], [5.465, -0.398, 24.767], [8.049, 3.271, 19.357], [3.658, 5.53, 20.414], [8.273, 6.605, 24.828], [3.73, 8.255, 15.045], [8.276, -0.389, 24.828], [1.405, -0.38, 21.17], [8.274, 3.102, 24.823], [4.172, 8.349, 24.391], [-0.011, 8.522, 20.721], [0.172, 8.347, 22.816], [-0.324, 8.121, 16.069], [5.37, 4.729, 20.691], [7.862, 6.795, 17.083], [0.216, 3.105, 24.766], [8.835, 7.849, 19.899], [6.51, 4.784, 19.024], [8.424, -0.398, 16.543], [2.7, 8.351, 23.004], [6.415, 6.628, 21.055], [3.46, 8.158, 20.27], [7.569, 6.613, 19.01], [7.952, 1.355, 23.004], [0.216, -0.396, 24.766], [6.838, 6.604, 23.294], [9.484, -0.152, 20.43], [3.024, 6.602, 24.818], [9.424, 8.353, 24.403], [2.37, 6.622, 19.395], [7.951, 8.356, 23.017], [2.697, 4.852, 23.002], [4.554, 7.981, 16.989], [0.179, 1.353, 22.81], [1.389, 3.12, 21.18], [1.172, 8.396, 19.099], [0.171, 4.857, 22.814], [2.703, 1.351, 23.009], [5.466, 3.109, 24.766], [2.647, -0.596, 19.315], [3.025, -0.4, 24.822], [5.381, 8.504, 20.645], [8.99, 5.153, 19.556], [1.135, 1.51, 15.183], [7.907, 3.451, 17.054], [6.839, -0.395, 23.3], [9.351, 2.988, 20.936], [7.95, 4.855, 23.013], [5.464, 6.599, 24.762], [5.758, 1.323, 20.6], [6.836, 3.105, 23.294], [8.224, 8.17, 15.598], [4.172, 1.352, 24.398], [9.85, 2.297, 18.712], [5.426, 1.359, 22.816], [3.3, 6.566, 17.674], [0.215, 6.604, 24.776], [5.426, 8.348, 22.809], [1.587, 3.102, 23.293], [1.588, -0.399, 23.295], [4.405, -0.048, 20.106], [0.347, 2.044, 16.973], [6.179, 8.664, 16.031], [1.539, 9.987, 15.247], [0.784, 3.212, 13.732], [7.87, 1.533, 16.468], [8.538, 6.818, 14.088], [4.511, 2.882, 20.053], [7.774, 9.444, 13.99], [5.086, 5.896, 15.562], [2.726, 3.335, 19.093], [1.687, 1.16, 19.074], [5.503, 8.836, 12.777], [1.249, 4.886, 19.044], [3.255, 5.001, 15.677], [0.472, 6.267, 16.054], [6.51, 4.706, 16.277], [8.985, 1.253, 10.376], [0.52, 5.159, 10.882], [5.9, 7.924, 18.775], [2.869, 9.104, 11.704], [4.013, 1.453, 13.606], [8.674, -0.482, 18.578], [5.38, -0.151, 15.049]]}, "run_times": ["melt and quench of 2 cells with the learned potential PET-MAD, 64 runs (168 atoms): 2,185 to 7,542 s each on 4 vCPUs (AMD EPYC, Intel Xeon).", "r²SCAN relaxation, 117 runs (168 atoms): 182 to 1,627 s each on 16 vCPUs (AMD EPYC, Intel Xeon).", "HSE06 single point, 3 runs (168 atoms): 560 to 1,955 s each on 16 vCPUs (AMD EPYC, Intel Xeon)."]}